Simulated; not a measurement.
{"formula": "AsPO5", "space_group": "C2/c", "property": "Seebeck coefficient against doping and temperature", "of": {"carriers": "electrons"}, "method": {"name": "Boltzmann equation at a constant relaxation time, on HSE06's bands with spin–orbit coupling, as our own script fitted them to its levels and r²SCAN's", "program": "The DFT code and BoltzTraP2 26.3.1", "known_error": "In our only tests with gaps over 1 eV in r²SCAN, on three oxides and TiCoSb, whose gaps reach 2.2 eV, it fell short of all 14 measured coefficients, typically by a third."}, "notes": ["BoltzTraP2 interpolated the bands from 145 k-points that symmetry leaves distinct, and misses further points near the edges by about 1 meV.", "Each mass is that of one parabolic band with as many electrons and the same conductivity or Seebeck coefficient.", "The values without an axis are for grains of all orientations side by side. In so low a symmetry the axes are the conductivity's principal ones, which are found anew at each doping and temperature.", "While one sign of carrier conducts, the coefficient depends on how the relaxation time changes with energy, and not on its length. The second set of values has scattering in proportion to the density of states, which in doped crystals missed measurements by more, nearly always falling short, and sometimes had the wrong sign.", "The highest power factor is sought among the dopings of 10¹⁷ to 10²¹ per cm³ that give the coefficient the carriers' own sign, and leave the Fermi level within 0.5 eV of the gap.", "Doping only moves the Fermi level in the static crystal's bands, which is crude at 10²¹ per cm³. Phonon drag and polarons are left out, and whether the crystal can be so doped or so heated isn't calculated.", "The remaining notes are on the crystal's structure and ground state.", "The gap in r²SCAN is typically 20 to 30% too narrow, by our tests."], "structure": {"cell": {"a": 6.379, "b": 7.843, "c": 6.536, "beta": 114.58}, "sites": [["As", "4a", 0, 0, 0], ["P", "4e", 0, 0.3256, 0.25], ["O", "4e", 0, 0.9145, 0.25], ["O", "8f", 0.1001, 0.2118, 0.1201], ["O", "8f", 0.1912, 0.439, 0.4137]], "relaxed_in": "r²SCAN", "starting_structure": "a calculated one from the Alexandria database"}, "values": {"net_doping_per_cm3": [1e+18, 1e+19, 1e+20, 1e+21], "seebeck_coefficient_microvolt_per_K": {"300 K": [-458, -264, -101, -28], "600 K": [-552, -355, -172, -57], "900 K": [-610, -412, -223, -85]}, "seebeck_coefficient_with_scattering_by_density_of_states_microvolt_per_K": {"300 K": [-403, -213, -64, -3], "600 K": [-494, -298, -120, -10], "900 K": [-546, -349, -161, -21]}, "seebeck_coefficient_by_axis_microvolt_per_K": {"best conducting": {"300 K": [-460, -267, -104, -34], "600 K": [-558, -361, -178, -68], "900 K": [-620, -423, -234, -100]}, "second": {"300 K": [-457, -263, -100, -25], "600 K": [-549, -352, -169, -50], "900 K": [-605, -407, -218, -73]}, "third": {"300 K": [-454, -261, -97, -21], "600 K": [-545, -348, -163, -43], "900 K": [-597, -400, -209, -65]}}, "conductivity_over_relaxation_time_1e18_per_ohm_m_s": {"300 K": [0.036, 0.36, 3.4, 24], "600 K": [0.033, 0.33, 3.2, 24], "900 K": [0.031, 0.31, 3.0, 23]}, "conductivity_over_relaxation_time_by_axis_1e18_per_ohm_m_s": {"best conducting": {"300 K": [0.045, 0.45, 4.3, 36], "600 K": [0.043, 0.43, 4.2, 36], "900 K": [0.041, 0.41, 4.0, 35]}, "second": {"300 K": [0.034, 0.33, 3.1, 21], "600 K": [0.031, 0.31, 2.9, 20], "900 K": [0.028, 0.28, 2.7, 19]}, "third": {"300 K": [0.03, 0.29, 2.7, 15], "600 K": [0.026, 0.26, 2.4, 15], "900 K": [0.023, 0.23, 2.2, 14]}}, "fermi_level_above_the_conduction_band_bottom_eV": {"300 K": [-0.07, -0.01, 0.09, 0.38], "600 K": [-0.2, -0.08, 0.07, 0.37], "900 K": [-0.36, -0.18, 0.02, 0.35]}, "conductivity_mass_in_electron_masses": {"300 K": [0.78, 0.79, 0.83, 1.2], "600 K": [0.84, 0.85, 0.88, 1.2], "900 K": [0.92, 0.92, 0.95, 1.2]}, "seebeck_mass_in_electron_masses": {"300 K": [0.76, 0.76, 0.78, 0.94], "600 K": [0.79, 0.79, 0.8, 0.97], "900 K": [0.82, 0.82, 0.84, 1.0]}, "highest_power_factor_over_relaxation_time_1e10_W_per_m_K2_s": {"300 K": 3.6, "600 K": 9.7, "900 K": 18}, "doping_at_that_power_factor_per_cm3": {"300 K": 6e+19, "600 K": 2e+20, "900 K": 4e+20}, "seebeck_coefficient_at_that_power_factor_microvolt_per_K": {"300 K": -130, "600 K": -136, "900 K": -131}, "gap_of_these_bands_eV": 4.8}, "ground_state": {"method": "r²SCAN", "program": "dft", "energy_above_hull_meV_per_atom": 14, "magnetic_order": "none"}, "notes_on_the_results": {"notes": ["The bands are r²SCAN's, corrected by a fit to HSE06's own levels at 58 k-points. Near the edges the fit misses a point that is left out of it by about 7 meV, on average.", "The bands have a gap of 4.80 eV, against a gap of 3.56 eV in r²SCAN with spin–orbit coupling.", "Within 0.3 eV of their bottom, the conduction bands have minima at Γ (one valley).", "The remaining notes are on the crystal's structure and ground state.", "The crystal lies 14 meV per atom above another structure of this formula, a measured one (COD 9012344) in space group P2_12_12_1."]}, "run_times": {"this_property": ["r²SCAN+SOC single point with band energies, 3 runs (14 atoms, 84 k-points): from 15 s (bands at 86 k-points) to 22 s (bands at 12 k-points) on 16 vCPUs (Intel Xeon), summing to 54 s.", "Gaussian-process model of a hybrid's correction to the bands, 4 runs: 2 s each on 4 vCPUs (Intel Xeon), summing to 8 s.", "HSE06+SOC single point with band energies, 3 runs (14 atoms, 30 k-points, light settings): from 49 s (bands at 18 k-points) to 78 s (bands at 14 k-points) on 16 vCPUs, summing to 3.2 min.", "BoltzTraP2, band interpolation and Boltzmann transport (14 atoms, 10 bands, 145 irreducible k-points): 5 s on 4 vCPUs (Intel Xeon).", "BoltzTraP2, band interpolation and search for valleys (14 atoms, 10 bands, 145 irreducible k-points): 2 s on 4 vCPUs (Intel Xeon).", "Together these used 66 vCPU-minutes."]}}